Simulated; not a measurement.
{"formula": "Na(H2SO4)3(HSO4)", "space_group": "P1", "property": "refractive index and optical absorption", "method": {"name": "r²SCAN+rVV10 by independent particles, moved to HSE06's gap, without excitons, local fields, phonons or spin–orbit coupling", "program": "dft", "known_error": "In our tests on 54 crystals with direct gaps over 1.2 eV, it missed the refractive index measured below the gap by 3% on average, while Abbe numbers were about a quarter too high, and absorption near the edge was often only half the measured."}, "notes": ["Local fields would lower the index and the absorption most for light polarised perpendicular to its layers. In our tests on four layered semiconductors, that index less the one within the layers was 0.2 to 0.6 too high, so a large birefringence may be half the real one, and a small one many times too small or of the wrong sign.", "The onsets share the error of HSE06's gap. In our tests on 19 crystals other than halides to which it gave over 6 eV, HSE06 missed the measured gap, mostly an edge of absorption, by 0.65 eV on average, and was usually too narrow.", "The remaining notes are on the crystal's structure and ground state.", "The gap in r²SCAN+rVV10 is typically 20 to 30% too narrow, by our tests."], "values": {"refractive_index_at_long_wavelengths": 1.53, "electronic_permittivity": 2.34, "refractive_index_at_589_nm": 1.54, "refractive_index_at_589_nm_by_polarisation": {"at 48° from a": 1.51, "at 54° from b": 1.53, "at 36° from b": 1.58}, "birefringence_at_long_wavelengths": 0.063, "birefringence_at_589_nm": 0.065, "abbe_number": 89, "onset_of_direct_absorption_at_1_per_μm_eV": 9.21, "onset_above_band_gap_eV": 1.25, "onset_of_direct_absorption_at_10_per_μm_eV": 10.0, "direct_absorption_at_589_nm_per_μm": 0, "efficiency_of_an_ideal_solar_cell_0.5_μm_thick_by_direct_absorption_percent": 0.0}, "structure": {"cell": {"a": 5.088, "b": 7.345, "c": 8.357, "alpha": 81.47, "beta": 84.16, "gamma": 78.9}, "sites": [["Na", "1a", -0.0113, 0.0014, -0.0006], ["H", "1a", 0.07, 0.4837, 0.8181], ["H", "1a", 0.3256, 0.5546, 0.3388], ["H", "1a", 0.4074, 0.9518, 0.705], ["H", "1a", 0.566, 0.0607, 0.2837], ["H", "1a", 0.642, 0.4438, 0.6444], ["H", "1a", 0.9058, 0.5136, 0.1788], ["H", "1a", 0.9801, 0.9833, 0.4976], ["S", "1a", 0.1817, 0.2216, 0.3306], ["S", "1a", 0.4306, 0.2815, 0.8229], ["S", "1a", 0.5476, 0.7192, 0.1667], ["S", "1a", 0.7884, 0.7816, 0.6662], ["O", "1a", 0.1043, 0.1412, 0.1995], ["O", "1a", 0.0719, 0.1458, 0.4909], ["O", "1a", 0.1186, 0.4279, 0.3112], ["O", "1a", 0.2238, 0.4407, 0.8883], ["O", "1a", 0.2981, 0.1276, 0.8098], ["O", "1a", 0.3332, 0.755, 0.0622], ["O", "1a", 0.455, 0.6427, 0.3414], ["O", "1a", 0.4946, 0.1783, 0.3313], ["O", "1a", 0.4803, 0.8333, 0.6572], ["O", "1a", 0.513, 0.3565, 0.6457], ["O", "1a", 0.651, 0.2483, 0.9223], ["O", "1a", 0.6784, 0.8725, 0.1844], ["O", "1a", 0.7572, 0.5606, 0.1034], ["O", "1a", 0.8469, 0.5776, 0.6828], ["O", "1a", 0.9107, 0.8518, 0.502], ["O", "1a", 0.87, 0.8656, 0.7927]], "relaxed_in": "r²SCAN+rVV10", "starting_structure": "a guess, made by putting other elements into another crystal's structure, and relaxing or resizing it with learned potentials"}, "ground_state": {"method": "r²SCAN+rVV10", "program": "dft", "energy_above_hull_meV_per_atom": 0, "magnetic_order": "none"}, "notes_on_the_results": {"notes": ["Every transition is moved up by 1.32 eV, which makes the least direct gap 7.99 eV, as in HSE06. The band gap in HSE06 is 7.96 eV, and without phonons nothing is absorbed between the two.", "The transition across r²SCAN+rVV10's least direct gap, at Γ, is weak: its Kane energy 2|p|²/m is 0.01 eV, as a mean over polarisations. The first transition at that point whose mean Kane energy is 1 eV or more lies 1.79 eV higher.", "Direct absorption that is under 1 per μm, but can still matter in a thick piece, begins at the least direct gap of 7.99 eV.", "Some polarisation reaches 1 per μm at 8.97 eV, and at 9.35 eV all of them do, a spread of 0.37 eV. The first polarisation lies at 39° from a and the last at 23° from c, 84° apart.", "Up to 15 eV, the mean ε₂, smoothed by 0.1 eV, has a peak of 4.2 at 11.8 eV."]}, "run_times": {"this_property": ["HSE06 single point with band energies (28 atoms, 24 k-points, bands at 5 k-points): 28 s on 16 vCPUs (AMD EPYC).", "r²SCAN+rVV10 single point with independent-particle optics (28 atoms, 64 k-points, 149 bands, k·p interpolation between the k-points): 34 s on 16 vCPUs (AMD EPYC).", "r²SCAN+rVV10 single point with independent-particle optics (28 atoms, 64 k-points, 1 k-point for the optics, 55 empty bands): 28 s on 16 vCPUs (AMD EPYC).", "Together these used 24 vCPU-minutes."]}}